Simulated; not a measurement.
{"formula": "Ca(NH3)2(BH4)2", "space_group": "Pbcn", "property": "surface energy and band edges", "of": {"face": "(1 0 0)", "termination": "2 H (out of 3 H), with H at 0.46 Å, HB (out of NH2B) at 0.81 Å, NH (out of NH2B) at 0.97 Å, H at 1.21 Å, H (out of 3 H) at 1.87 Å and Ca at 2.52 Å beneath it as cut"}, "method": {"name": "r²SCAN+rVV10 on a slab, with HSE06 for the band edges that are marked so", "program": "dft", "known_error": "In our tests on ten faces, ionisation energies were on average 0.4 eV off in HSE06 and 0.8 in r²SCAN, and up to 1.1 and 1.7 too low (MgO), and seven faces' affinities 0.3 and 0.4 eV off on average, and up to 0.9 and 1.2; the surface energy is untested."}, "notes": ["The band edges are the crystal's own, and leave out the face's states in the gap.", "Layers, chains or molecules can stay where the learned potential left them, with forces under the limit, so the outer atoms' moves are unsure.", "The cut isn't flat, but goes round some atoms.", "The cut breaks 8.2 Ca–H (2.45 to 2.46 Å) bonds per nm², for the two new faces together.", "The slab is bare and stoichiometric. A learned potential (PET-OMat) chose its cut and starting positions, from which r²SCAN+rVV10 relaxed it, with its middle held. A reconstruction may have been missed.", "The remaining notes are on the crystal's structure and ground state.", "The gap in r²SCAN+rVV10 is typically 20 to 30% too narrow, by our tests."], "caution": "Some of these results are doubtful; see the notes after them.", "structure": {"cell": {"a": 6.371, "b": 8.074, "c": 12.039}, "sites": [["Ca", "4c", 0, 0.2483, 0.25], ["B", "8d", 0.2309, 0.4714, 0.6583], ["N", "8d", 0.2571, 0.2553, 0.9133], ["H", "8d", 0.0953, 0.4534, 0.1083], ["H", "8d", 0.1136, 0.2933, 0.886], ["H", "8d", 0.1022, 0.0193, 0.1085], ["H", "8d", 0.177, 0.3263, 0.6658], ["H", "8d", 0.2335, 0.1434, 0.9498], ["H", "8d", 0.2054, 0.1674, 0.4771], ["H", "8d", 0.2425, 0.0254, 0.7523]], "relaxed_in": "r²SCAN+rVV10", "starting_structure": "a calculated one from the Materials Project", "slab": {"atoms": 228, "thickness_A": 19.1, "surface_cell": {"a": 8.07, "b": 12.04, "gamma": 90.0}}}, "values": {"surface_energy_J_per_m2": 0.33, "ionisation_energy_eV": 7.27, "electron_affinity_eV": 1.12, "ionisation_energy_hse06_eV": 7.93, "electron_affinity_hse06_eV": 0.76, "gap_at_face_eV": 5.96, "empty_surface_states_below_conduction_bottom_eV": 0.19, "tensile_surface_stress_averaged_over_directions_N_per_m": 0.1, "outer_atoms_move_out_from_slab_middle_A": {"H": {"least": -0.21, "greatest": 0.12}}}, "ground_state": {"method": "r²SCAN+rVV10", "program": "dft", "energy_above_hull_meV_per_atom": 0, "magnetic_order": "none"}, "notes_on_the_results": {"notes": ["The lowest of the face's empty states lies only 1.32 eV under the vacuum level, and so may reach well outside the face.", "The gap is wider than any in our tests, so the band edges may be off by more than in those."]}, "run_times": {"this_property": ["The learned potential PET-OMat, first guess at the structure, which DFT may not use (76 atoms): 28 s on 4 vCPUs (AMD EPYC).", "The learned potential PET-OMat, screening and relaxations of candidate slabs, 6 runs: from 8 s (at most 128 atoms) to 11 min (at most 200 atoms, 4 faces) on 16 vCPUs, summing to 31 min.", "r²SCAN+rVV10 relaxation in a fixed cell, 6 runs (cell with vacuum): from 31 s (76 atoms, 6 k-points, 8 steps) to 2.4 min (228 atoms, 6 k-points, 13 steps) on 16 vCPUs (Intel Xeon), summing to 8.0 min.", "r²SCAN+rVV10 single point, 11 runs: from 9 s (76 atoms, 4 k-points, cell with vacuum) to 2.0 min (228 atoms, 8 k-points, cell with vacuum) on 16 vCPUs (Intel Xeon), summing to 6.9 min.", "r²SCAN+rVV10 single point with band energies, 5 runs: from 12 s (76 atoms, 18 k-points, bands at 1 k-point) to 3.6 min (228 atoms, 6 k-points, bands at 14 k-points, cell with vacuum) on 16 vCPUs (Intel Xeon), summing to 8.4 min.", "HSE06 single point (76 atoms, 12 k-points): 20 s on 16 vCPUs (AMD EPYC).", "HSE06 single point, 2 runs (cell with vacuum): 37 s (152 atoms, 2 k-points) and 52 s (76 atoms, 4 k-points) on 16 vCPUs.", "Together these used 15 vCPU-hours.", "These runs were for 3 cuts of its faces together."]}}